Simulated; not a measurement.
{"formula": "LuAgSe2", "space_group": "P2_12_12_1", "property": "electric field gradients and quadrupole couplings", "method": {"name": "r²SCAN", "program": "dft", "known_error": "In our tests on 74 crystals, 83 quadrupole couplings of various elements lay typically 10% from the measured ones, and within 25% four times in five, though small ones can be far off."}, "notes": ["The gradients are for atoms at rest. Vzz is the tensor's principal value of largest size. A coupling is the size of eQVzz/h, for the isotope's tabulated quadrupole moment Q (Stone, IAEA, INDC(NDS)-0833, 2021). A site's number counts its element's sites in the structure's order.", "Spin–orbit coupling is left out, which can move the gradients at and beside Lu. In our tests it moved some heavy elements' by next to nothing, and Bi's in Bi₂Se₃ by over half.", "The remaining notes are on the crystal's structure and ground state.", "r²SCAN puts Cu's and Ag's filled d levels too high, so such a compound's gap is typically 0.6 to 1.1 eV too narrow, and can close."], "caution": "Some of these results are doubtful; see the notes after them.", "structure": {"cell": {"a": 4.143, "b": 6.815, "c": 13.558}, "sites": [["Ag", "4a", 0.013, 0.2081, 0.377], ["Lu", "4a", 0.2283, 0.7109, 0.3711], ["Se", "4a", 0.2274, 0.585, 0.7261], ["Se", "4a", 0.2323, 0.9827, 0.528]], "relaxed_in": "r²SCAN", "starting_structure": "a calculated one from the Materials Project"}, "values": {"sites": {"Ag": {"Vzz_1e21_V_per_m2": 6.77, "asymmetry": 0.22}, "Lu": {"Vzz_1e21_V_per_m2": 2.67, "asymmetry": 0.83, "Vzz_axis": "at 67° to its shortest bond (to Se)", "isotope": "175Lu", "quadrupole_coupling_size_MHz": 225, "highest_NQR_line_MHz": 44.8}, "Se1": {"Vzz_1e21_V_per_m2": 8.01, "asymmetry": 0.54}, "Se2": {"Vzz_1e21_V_per_m2": -6.57, "asymmetry": 0.1}}}, "ground_state": {"method": "r²SCAN", "program": "dft", "energy_above_hull_meV_per_atom": 6, "magnetic_order": "none"}, "notes_on_the_results": {"notes": ["Where the asymmetry is near 1, Vzz's sign and axis say little."]}, "run_times": {"this_property": ["r²SCAN single point with electric field gradients (16 atoms, 96 k-points): 76 s on 4 vCPUs (AMD EPYC)."]}}